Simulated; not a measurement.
{"formula": "Rh12Si5", "space_group": "I4/m", "property": "relaxed structure and formation energy", "method": {"name": "r²SCAN", "program": "dft", "known_error": "On alloys and other crystals with few anions or none in our tests, it missed measured formation enthalpies by 0.05 eV per atom and volumes by 1.5% on average. Its competing phases and elements may have used any of our builds. Put on one zero, their energies agreed within 0.13 meV per atom in nine of ten, but about one magnetic run in fifty ended in another state."}, "notes": ["A learned potential took the relaxation's first steps, and DFT finished it. No distortion of lower symmetry was looked for, except any that an order of spins or orbitals brings, so the crystal may be unstable against one.", "The hull is built from a list of measured and predicted phases of these elements, in the same method. Most of those were relaxed by a learned potential and then loosely by DFT, which in a few left the potential's cell as it was.", "In our tests the cohesive energies of 22 transition metals missed by 0.4 eV per atom on average, and a compound carries its elements' errors in proportion.", "The states at the Fermi level are averaged over about 0.1 eV.", "A label such as Rh1 counts that element's sites, in the structure's order.", "The formation energy is relative to fcc Rh and diamond Si.", "Our list of phases has no other structure of this formula, so none was compared."], "structure": {"cell": {"a": 9.185, "c": 5.457}, "sites": [["Rh", "8h", 0.0655, 0.3655, 0], ["Rh", "16i", 0.1141, 0.8178, 0.2504], ["Si", "2a", 0, 0, 0], ["Si", "8h", 0.1928, 0.5942, 0]], "relaxed_in": "r²SCAN", "before_relaxation": {"source": "a calculated one from the Open Quantum Materials Database", "space_group": "I4/m", "cell": {"a": 9.268, "c": 5.509}, "sites": [["Rh", "8h", 0.0658, 0.3648, 0], ["Rh", "16i", 0.1147, 0.8185, 0.2509], ["Si", "2a", 0, 0, 0], ["Si", "8h", 0.1917, 0.5942, 0]]}}, "values": {"formation_energy_eV_per_atom": -0.601, "energy_above_hull_meV_per_atom": 59, "cohesive_energy_eV_per_atom": 5.81, "band_gap_eV": 0.0, "states_at_fermi_level_per_eV_per_atom": 0.83, "unenhanced_sommerfeld_coefficient_mJ_per_K2_per_mol_of_atoms": 1.95, "density_g_per_cm3": 9.92, "volume_Å3_per_atom": 13.54, "magnetic_order": "none", "dimensions_of_bonding": 3, "is_polar": false, "nearest_neighbours_Å": {"Rh–Si": 2.38}, "neighbours": {"Rh1": "4 Si (2 at 2.40 and 2 at 2.79 Å, the nearest two 110° apart) and 7 Rh at 2.69 to 2.89 Å", "Rh2": "4 Si at 2.38 to 2.61 Å and 8 Rh at 2.69 to 2.89 Å", "Si1": "8 Rh at 2.40 Å [cube]", "Si2": "10 Rh at 2.38 to 2.79 Å"}, "shortest_distances_of_other_pairs_Å": {"Si–Si": 3.9}, "lowest_mixture_of_other_formulas": [{"formula": "Rh2Si", "space_group": "Pnma", "share_of_atoms": 0.882, "formation_energy_eV_per_atom": -0.748, "structure_is_from": "the Materials Project"}, {"formula": "Rh", "share_of_atoms": 0.118}], "energy_above_that_mixture_meV_per_atom": 59}, "notes_on_the_results": {"notes": ["No lower state came from starting with parallel or opposed spins."]}, "run_times": {"relaxation_and_ground_state": ["The learned potential PET-MAD, first guess at the structure, which DFT may not use (17 atoms): 11 s on 4 vCPUs (AMD EPYC).", "r²SCAN single point, 3 runs (17 atoms): from 9 s (160 k-points, light settings) to 29 s (192 k-points, light settings) on 4 vCPUs (Intel Xeon), summing to 65 s.", "r²SCAN single point, 15 runs: from 10 s (17 atoms, 384 k-points) to 2.0 min (34 atoms, 96 k-points, spin-polarised, light settings) on 16 vCPUs, summing to 9.2 min.", "r²SCAN relaxation (17 atoms, 160 k-points, 5 steps): 12 s on 16 vCPUs (Intel Xeon).", "r²SCAN single point with band energies (17 atoms, 180 k-points, bands at 125 k-points): 14 s on 16 vCPUs (Intel Xeon).", "Together these used 2.7 vCPU-hours."]}}